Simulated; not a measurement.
{"formula": "C26H34O8", "space_group": "P1", "property": "spin–orbit splittings at the band edges", "method": {"name": "r²SCAN with spin–orbit coupling", "program": "dft", "known_error": "In our tests on 11 semiconductors with no atom heavier than tellurium, r²SCAN's split-off energies were typically 5% under the measured ones (in Carrier and Wei, arXiv:cond-mat/0403409), while its gaps are usually too narrow, and its spin splittings have had only one test against measurement (Sakano et al., arXiv:1205.3005)."}, "notes": ["The bands, and so the gap, were made self-consistent with spin–orbit coupling, with no atom moved.", "Coordinates of k are in the reciprocal axes of the conventional cell.", "The remaining notes are on the crystal's structure and ground state.", "In a crystal of molecules, the gap in r²SCAN+rVV10 was typically 35 to 45% narrower than by G₀W₀ in our tests."], "caution": "The crystal's structure or ground state is in some doubt; see the notes after the results.", "structure": {"cell": {"a": 6.318, "b": 6.881, "c": 13.759, "alpha": 104.61, "beta": 93.5, "gamma": 102.08}, "sites": [["C", "1a", 0, 0, 0], ["C", "1a", 0.0011, 0.2263, 0.0578], ["C", "1a", 0.0102, 0.241, 0.1695], ["C", "1a", 0.0346, 0.0626, 0.6624], ["C", "1a", 0.1606, 0.6722, 0.8225], ["C", "1a", 0.2295, 0.9723, 0.028], ["C", "1a", 0.3229, 0.6679, 0.5003], ["C", "1a", 0.562, 0.7881, 0.2757], ["C", "1a", 0.5842, 0.0128, 0.3272], ["C", "1a", 0.5957, 0.473, 0.7942], ["C", "1a", 0.6074, 0.7398, 0.1655], ["C", "1a", 0.6775, 0.8287, 0.5777], ["C", "1a", 0.7479, 0.3815, 0.3404], ["C", "1a", 0.7661, 0.6053, 0.8543], ["C", "1a", 0.7862, 0.1636, 0.312], ["C", "1a", 0.7583, 0.0373, 0.8508], ["C", "1a", 0.7948, 0.6273, 0.9665], ["C", "1a", 0.8215, 0.8726, 0.1471], ["C", "1a", 0.82, 0.1037, 0.1986], ["C", "1a", 0.8147, 0.8499, 0.0309], ["C", "1a", 0.8314, 0.9137, 0.6773], ["C", "1a", 0.8915, 0.7294, 0.7058], ["C", "1a", 0.9733, 0.1541, 0.387], ["C", "1a", 0.9464, 0.7461, 0.818], ["C", "1a", 0.9613, 0.9721, 0.8838], ["C", "1a", 1.0134, 0.8049, 0.1921], ["H", "1a", 0.0508, 0.6746, 0.1379], ["H", "1a", -0.0118, 0.2009, 0.6519], ["H", "1a", 0.1279, 0.2416, 0.3739], ["H", "1a", 0.1007, 0.0753, 0.8653], ["H", "1a", 0.0995, 0.9899, 0.5947], ["H", "1a", 0.1611, 0.9276, 0.2158], ["H", "1a", 0.1447, 0.5372, 0.7586], ["H", "1a", 0.161, 0.1059, 0.7265], ["H", "1a", 0.1928, 0.6274, 0.8911], ["H", "1a", 0.2296, 0.8126, 0.0237], ["H", "1a", 0.1667, 0.6134, 0.525], ["H", "1a", 0.2728, 0.4232, 0.1026], ["H", "1a", 0.2998, 0.7907, 0.8161], ["H", "1a", 0.2934, 0.0626, 0.1053], ["H", "1a", 0.3432, 0.0257, 0.979], ["H", "1a", 0.3161, 0.7854, 0.4606], ["H", "1a", 0.4003, 0.7026, 0.2826], ["H", "1a", 0.3776, 0.5405, 0.4523], ["H", "1a", 0.4722, 0.7597, 0.1182], ["H", "1a", 0.4771, 0.3772, 0.8264], ["H", "1a", 0.5709, 0.451, 0.7132], ["H", "1a", 0.6132, 0.5767, 0.1405], ["H", "1a", 0.6091, 0.3924, 0.2922], ["H", "1a", 0.6768, 0.7385, 0.3213], ["H", "1a", 0.6545, 0.5238, 0.9833], ["H", "1a", 0.6635, 0.8921, 0.0103], ["H", "1a", 0.6761, 0.1273, 0.1577], ["H", "1a", 0.7124, 0.4229, 0.4184], ["H", "1a", 0.893, 0.4931, 0.3338], ["H", "1a", 0.8489, 0.2626, 0.0345], ["H", "1a", 0.9397, 0.2216, 0.4635], ["H", "1a", 0.939, 0.573, 0.9854], ["H", "1a", 0.9735, 0.7541, 0.2589], ["H", "1a", 0.9895, -0.0018, 0.3828], ["O", "1a", 0.1679, 0.3549, 0.2264], ["O", "1a", 0.1786, 0.3682, 0.0385], ["O", "1a", 0.4544, 0.0704, 0.383], ["O", "1a", 0.4735, 0.7582, 0.5925], ["O", "1a", 0.6343, 0.1084, 0.9052], ["O", "1a", 0.7106, 1.0138, 0.7514], ["O", "1a", 0.7419, 0.8211, 0.4966], ["O", "1a", 0.9011, 0.5791, 0.6395]], "relaxed_in": "r²SCAN+rVV10", "starting_structure": "a measured one from the Crystallography Open Database"}, "values": {"r²SCAN_gap_without_the_coupling_eV": 3.15, "r²SCAN_gap_with_the_coupling_eV": 3.15, "valence_top_at": "zone-boundary point k = (0, 0.5, 0)", "conduction_bottom_at": "zone-boundary point k = (0.5, −0.5, 0)", "valence_spin_splitting_meV": 0, "valence_spin_splitting_coefficient_α_eV_Å": "under 0.05", "conduction_spin_splitting_meV": 0, "conduction_spin_splitting_coefficient_α_eV_Å": "under 0.05"}, "ground_state": {"method": "r²SCAN+rVV10", "program": "dft", "energy_above_hull_meV_per_atom": 182, "magnetic_order": "none"}, "notes_on_the_results": {"notes": ["Without the coupling, neither edge is a threefold level that lies clear of the other bands, so no split-off energy is given.", "Spins at the valence edge: the band's two branches lie within 1 meV of each other. Near the zone-boundary point k = (0, 0.5, 0) they have no splitting that is linear in k, or one with a coefficient under 0.05 eV Å.", "Spins at the conduction edge: the band's two branches lie within 1 meV of each other. Near the zone-boundary point k = (0.5, −0.5, 0) they have no splitting that is linear in k, or one with a coefficient under 0.05 eV Å.", "The remaining notes are on the crystal's structure and ground state.", "The crystal's relaxation moved far from the starting structure.", "Its volume ends 7% smaller than in the measured structure from which it began. The calculation leaves out thermal and zero-point expansion."]}, "run_times": {"this_property": ["r²SCAN single point, 2 runs (68 atoms): 19 s (24 k-points) and 58 s (80 k-points) on 16 vCPUs (Intel Xeon).", "r²SCAN single point with band energies, 2 runs (68 atoms, 24 k-points): 50 s (bands at 61 k-points) and 90 s (bands at 111 k-points) on 16 vCPUs (Intel Xeon).", "r²SCAN+SOC single point with band energies (68 atoms, 24 k-points, with a search for the band edges over many further k-points): 3.3 min on 16 vCPUs (Intel Xeon).", "Together these used 1.8 vCPU-hours."]}}